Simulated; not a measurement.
{"formula": "ScZrAl2", "space_group": "Pmmm", "property": "magnetic moments under pressure", "method": {"name": "r²SCAN, from cells of slightly less and more volume with the shape and atoms relaxed, at 0 K", "program": "dft", "known_error": "In our tests of r²SCAN on three strongly magnetic metals, the net moment's fall with pressure was within 12% of the measured one in two of them, but three times too small in YFe₂, and in 29 crystals whose d ln m/d ln V was 1 or more, another meta-GGA found no magnetic order in half, and typically differed by a factor of two in the rest."}, "caution": "The crystal's structure or ground state is in some doubt; see the notes after the results.", "structure": {"cell": {"a": 3.039, "b": 4.16, "c": 6.102}, "sites": [["Sc", "1a", 0, 0, 0], ["Zr", "1c", 0, 0, 0.5], ["Al", "2t", 0.5, 0.5, 0.2517]], "relaxed_in": "r²SCAN", "starting_structure": "a calculated one from the Alexandria database"}, "values": {"log_moment_slope_with_log_volume": 2.95, "hydrostatic_bulk_modulus_GPa": 92.2}, "ground_state": {"method": "r²SCAN", "program": "dft", "energy_above_hull_meV_per_atom": 43, "magnetic_order": "antiferromagnetic", "kind_of_order_is_decided_in_this_method": false}, "notes_on_the_results": {"notes": ["With 2% less and more volume (steps of 0.02 in ln V), and the shape and atoms relaxed, in the same magnetic order, the pressure changes by +1.91 and −1.77 GPa, which is a bulk modulus of 92.2 GPa. Each 1% of volume changes a by 0.32%, b by 0.36% and c by 0.32%.", "The integral of the spin density's size, which is 0.16 μB per atom, changes by −6.01% when squeezed and by +5.78% when stretched, so d ln m/d ln V is 2.95.", "The remaining notes are on the crystal's structure and ground state.", "The magnetic order is undecided, since the lowest states are too close to rank with confidence. DFT often gives a metal weak moments that the real one lacks, so this one's may not be real."]}, "run_times": {"this_property": ["r²SCAN relaxation in a fixed cell, 8 runs (8 atoms, 560 k-points, spin-polarised): from 14 s (2 steps) to 32 s (3 steps) on 16 vCPUs (Intel Xeon), summing to 2.9 min."]}}